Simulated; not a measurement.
{"material": "amorphous Zr₅₈N₃₄Pd₈", "nominal_atomic_percent": {"N": 34.0, "Pd": 8.0, "Zr": 58.0}, "how_its_cells_were_made": "The learned potential PET-MAD-S 1.6 cooled 6 melts of about 100 atoms (starting temperature 3600 to 3900 K) at 83 to 770 K/ps, with its pressure corrected to DFT's, to 45% of their starting temperature, and then to 300 K in a few ps. VASP, in r²SCAN at one k-point, without spin, then relaxed each glass's atoms and volume at 0 K. Springs keep nitrogen atoms from pairing while a cell is hot, so a real melt might lose that nitrogen as gas. So fast a quench leaves more disorder than a real glass has, and the composition may really crystallise or unmix.", "cell": "Number 3 of 6. One cell's values scatter about the glass's.", "atoms_in_the_cell": {"N": 34, "Pd": 8, "Zr": 58}, "structure": {"method": "A learned potential's quench, relaxed in r²SCAN by VASP.", "cubic_cell_side_angstrom": 11.689, "positions_angstrom": {"N": [[4.89, 1.83, 0.67], [1.58, 2.96, 3.08], [0.97, 5.24, 5.56], [10.34, 3.69, 1.96], [3.98, 2.45, 6.19], [9.22, 6.01, 0.79], [0.94, 5.9, 2.63], [2.41, 11.65, 3.51], [0.42, 8.23, 4.04], [6.82, 4.46, 11.11], [7.51, 7.51, 9.55], [8.89, 7.72, 6.34], [11.3, 0.43, 2.19], [4.3, 3.78, 3.24], [9.98, 1.71, 0.1], [1.44, 4.29, 0.16], [3.09, 8.63, 3.43], [6.32, 0.04, 10.04], [10.82, 2.22, 5.16], [9.93, 5.09, 4.91], [1.12, 7.67, 8.9], [3.61, 6.6, 8.91], [5.13, 0.73, 3.76], [6.8, 1.35, 6.11], [6.13, 8.95, 0.18], [0.33, 7.21, 0.01], [8.63, 10.21, 4.0], [4.28, 2.48, 9.21], [11.6, 9.5, 1.2], [6.24, 6.97, 5.55], [9.97, 9.12, 10.36], [2.99, 7.45, 6.33], [6.01, 9.33, 3.45], [1.12, 2.14, 10.18]], "Pd": [[0.13, 9.24, 7.45], [7.7, 3.37, 3.37], [4.29, 6.08, 0.55], [8.36, 2.75, 8.45], [3.04, 9.33, 11.3], [4.94, 10.37, 6.95], [9.97, 4.95, 8.68], [2.08, 11.25, 7.48]], "Zr": [[5.15, 7.84, 9.94], [2.89, 8.7, 8.1], [2.84, 3.8, 5.05], [3.11, 2.52, 11.17], [5.64, 3.89, 1.3], [4.84, 8.14, 1.85], [1.46, 0.1, 10.08], [5.05, 11.13, 0.05], [10.71, 7.11, 5.28], [10.61, 1.92, 9.67], [0.66, 1.13, 3.92], [1.61, 9.83, 4.76], [9.56, 1.63, 2.3], [9.97, 8.04, 0.59], [0.55, 4.2, 9.86], [10.51, 11.15, 0.23], [3.42, 1.77, 2.5], [6.48, 1.15, 2.0], [2.16, 6.74, 4.46], [7.28, 5.33, 9.08], [8.87, 5.6, 2.9], [2.41, 2.56, 8.06], [8.89, 3.81, 0.11], [7.77, 9.48, 10.43], [1.71, 6.04, 7.57], [5.62, 2.59, 4.6], [6.8, 11.22, 4.75], [8.03, 5.57, 5.98], [11.44, 5.41, 0.92], [11.58, 4.23, 3.72], [10.09, 10.84, 8.89], [0.35, 2.34, 0.83], [11.47, 0.68, 6.69], [1.33, 8.0, 1.94], [9.69, 7.6, 8.56], [10.6, 9.74, 3.19], [8.68, 2.18, 5.76], [4.48, 4.78, 9.75], [8.13, 0.66, 11.13], [4.24, 10.58, 3.05], [7.68, 8.11, 4.26], [6.96, 8.3, 7.39], [2.15, 6.51, 10.65], [3.49, 0.55, 5.49], [4.35, 0.22, 9.02], [7.16, 6.62, 0.18], [11.21, 3.97, 6.56], [0.48, 8.93, 10.47], [7.5, 10.02, 1.85], [2.57, 4.63, 1.99], [7.2, 0.15, 7.99], [4.77, 6.1, 6.99], [1.48, 11.04, 1.5], [6.13, 2.4, 10.47], [4.66, 8.43, 5.08], [9.4, 9.88, 6.05], [5.63, 2.88, 7.48], [5.48, 5.63, 3.84]]}}, "density": {"method": "The volume that VASP's r²SCAN gave after the learned potential's quench.", "known_error": "Against 31 measured amorphous metals it was 3% high on average, and its root-mean-square error in a change was 9%.", "g_per_cm3": 6.88}, "resistivity": {"method": "Calculated by the Kubo–Greenwood formula, in r²SCAN without spin, by our plane-wave PAW DFT code, at 500 eV on a shifted 3×3×3 mesh. The formula's delta function is broadened to a half-width of 0.1 eV at 1/e of its height. The conductivity is averaged over the axes. The structure is VASP's relaxed one, with no thermal motion, so the temperature enters only by the Fermi function. Spin–orbit coupling, localisation beyond the cell, and a real sample's impurities, voids and surfaces are left out.", "known_error": "It narrowly missed our bar on 93 measured amorphous metals with under 40% of Mn, Fe and Co. It was about 10% low on average, and the root-mean-square error of the logarithm was 26% (32% among films), against 53% for one constant. By a split made afterwards, the 71 that are based on transition metals give 21% against 28%, with 83% of clearly different pairs in the right order, where our bar is 85%. All ten that measure over 300 µΩ cm came out at 0.4 to 0.7 of that. Only one of the 93 held nitrogen, and none was a boride or phosphide of an early transition metal.", "cautions": ["Some of these results are doubtful; see the notes after them."], "at_300_k_microohm_cm": 284.0, "at_other_broadenings_microohm_cm": {"0.05 eV": 314.0, "0.2 eV": 257.0, "0.4 eV": 235.0}, "notes_on_the_results": {"cautions": ["In this cell, the program found no broadening at which the conductivity is level at 300 K.", "The ten checked alloys that were calculated at over 200 µΩ cm came out at 0.5 to 1.4 of their measured values, and mostly too low."]}}, "density_of_states": {"method": "Our sums over the same levels, in r²SCAN without spin, by our plane-wave PAW DFT code, each broadened by exp(−x²/s²) with s = 0.15 eV, and counting both spins.", "known_error": "It wasn't checked against measurements. A measured Sommerfeld coefficient is larger than the bare one, by the electrons' coupling to vibrations and spins.", "at_the_fermi_level_per_ev_and_atom": 0.5}, "run_times": ["r²SCAN ground state and Kubo–Greenwood sums in our DFT code (100 atoms): 179 s on 16 vCPUs (AMD EPYC)."]}